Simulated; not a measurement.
{"formula": "Na2TiSi4O11·2H2O", "space_group": "P2_1/c", "property": "orbital make-up of the electronic states", "method": {"name": "r²SCAN, with Löwdin's projections of the states", "program": "our DFT code", "known_error": "In our tests on 61 crystals, our DFT code and VASP agreed within 0.05 eV on a centre and 1 point on a share nine times in ten, but another choice of orbitals often changes a share by 10 to 60% of itself, and typically moves a centre by 0.1 eV, or by 0.3 for an early metal's d and 0.7 for a metal's p."}, "notes": ["Our DFT code projects the states on free atoms' orbitals, made orthogonal by Löwdin's method, and our own script averages over energy, so counts and shares are approximate.", "A shell's centre is the mean energy of the middle 80% of its filled states, over all its element's atoms, and its marks are the means around their 10% and 90% points. Its count includes its share of the bonds, so a formally empty shell has one too.", "What a shell has below the lowest energy that is counted, as in the 2s bands of N, O and F, is left out, so its count can be short.", "Energies are from the valence-band top, and states are counted down to −12 eV. A shell may have gaps between its marks, so its centre is a mean and needn't be a level. Weight in a distant band can pull a mark far out, and the centre too.", "The shares of the highest filled and the lowest empty state are means over any states that are degenerate with them. Those within 0.3 eV can differ, since a flatter band nearby can outweigh that state.", "The rest of the states lies in shells that aren't named, such as most elements' outer s, or in no orbital, as between the atoms. Most metals' empty p shells aren't projected on, so their neighbours' counts and shares take in part of that weight.", "The remaining notes are on the crystal's structure and ground state.", "In a wide-gap oxide of Ti, V, Nb, Ta, Mo or W, the gap in r²SCAN is typically 0 to 15% below the measured edge of absorption, by our tests."], "structure": {"cell": {"a": 8.987, "b": 8.716, "c": 7.386, "beta": 113.07}, "sites": [["Na", "4e", 0.1956, 0.1904, 0.7138], ["Ti", "2a", 0, 0, 0], ["H", "4e", 0.3352, 0.1141, 0.1013], ["H", "4e", 0.4808, 0.2077, 0.0894], ["Si", "4e", 0.1604, 0.659, 0.1991], ["Si", "4e", 0.3144, 0.5582, 0.909], ["O", "2d", 0.5, 0, 0.5], ["O", "4e", 0.0226, 0.7224, 0.567], ["O", "4e", 0.1021, 0.5352, 0.318], ["O", "4e", 0.2106, 0.0383, 0.2159], ["O", "4e", 0.2368, 0.5504, 0.0742], ["O", "4e", 0.3143, 0.7396, 0.8501], ["O", "4e", 0.3636, 0.2021, 0.0399]], "relaxed_in": "r²SCAN", "starting_structure": "a measured one from the Crystallography Open Database"}, "values": {"filled_shells": {"Ti 3d": {"electrons_per_atom": 1.9, "centre_eV": -3.1, "lower_mark_eV": -4.9, "upper_mark_eV": -1.3}, "H 1s": {"electrons_per_atom": 0.4, "centre_eV": -6.37, "lower_mark_eV": -7.1, "upper_mark_eV": -3.3}, "Si 3p": {"electrons_per_atom": 0.9, "centre_eV": -4.46, "lower_mark_eV": -7.0, "upper_mark_eV": -1.8}, "O 2p": {"electrons_per_atom": 5.1, "centre_eV": -2.61, "lower_mark_eV": -6.3, "upper_mark_eV": -0.5}}, "shares_within_0.3_eV_of_the_valence_band_top_percent": {"O 2p": 97, "Si 3p": 1, "Ti 3d": 1, "the rest": 2}, "shares_within_0.3_eV_of_the_conduction_band_bottom_percent": {"Ti 3d": 82, "O 2p": 13, "Si 3p": 2, "the rest": 3}, "shares_of_the_highest_filled_state_percent": {"O 2p": 97, "Si 3p": 1, "Ti 3d": 1, "the rest": 1}, "shares_of_the_lowest_empty_state_percent": {"Ti 3d": 84, "O 2p": 11, "Si 3p": 1, "the rest": 3}}, "ground_state": {"method": "r²SCAN", "program": "our DFT code", "energy_above_hull_meV_per_atom": 0, "magnetic_order": "none"}, "run_times": {"this_property": ["Our DFT code, r²SCAN single point with density of states (48 atoms, 36 k-points, 392-point k-mesh for the density of states): 2.1 min on 16 vCPUs (Intel Xeon)."]}}